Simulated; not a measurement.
{"formula": "HfWO4", "space_group": "Cmmm", "property": "band gap and magnetic moments under pressure", "method": {"name": "r²SCAN+U (U = 3 eV on W), from cells of slightly less and more volume with the shape and atoms relaxed, at 0 K", "program": "dft", "known_error": "In our tests of r²SCAN on nine mostly stiff crystals without moments, the gap's dE/d ln V was on average 1.0 eV from the measured one and its dE/dP 7 meV per GPa, though a soft crystal's error per GPa can be many times that, and those tests say nothing of a magnet's slopes."}, "notes": ["The slopes leave out spin–orbit coupling, which can change them.", "The remaining notes are on the crystal's structure and ground state.", "The gap in r²SCAN+U may be too narrow, but a U on Mo or W can also open a gap in a crystal that is really a metal.", "The magnetic orders were compared without spin–orbit coupling, which is strong on W, and can change which is lowest.", "r²SCAN+U can choose the wrong magnetic order, or give one to a crystal that really has none."], "caution": "Some of these results are doubtful; see the notes after them.", "structure": {"cell": {"a": 6.707, "b": 6.792, "c": 3.211}, "sites": [["Hf", "2a", 0, 0, 0], ["W", "2c", 0.5, 0, 0.5], ["O", "4h", 0.1996, 0, 0.5], ["O", "4i", 0, 0.3049, 0]], "relaxed_in": "r²SCAN+U (U = 3 eV on W)", "starting_structure": "a calculated one from the Alexandria database"}, "values": {"gap_slope_with_pressure_meV_per_GPa": -10.0, "gap_slope_with_log_volume_eV": 2.41, "least_direct_gap_slope_with_log_volume_eV": 1.91, "log_moment_slope_with_log_volume": 0.25, "hydrostatic_bulk_modulus_GPa": 242}, "ground_state": {"method": "r²SCAN+U", "program": "dft", "energy_above_hull_meV_per_atom": 67, "band_gap_eV": 1.26, "band_gap_with_spin_orbit_eV": 1.3, "magnetic_order": "antiferromagnetic"}, "notes_on_the_results": {"notes": ["With 2% less and more volume (steps of 0.02 in ln V), and the shape and atoms relaxed, in the same magnetic order, the pressure changes by +5.06 and −4.64 GPa, which is a bulk modulus of 242 GPa. Each 1% of volume changes a by 0.37%, b by 0.41% and c by 0.22%.", "The r²SCAN+U gap changes by −50 meV when squeezed and by +46 meV when stretched, so dE/d ln V is 2.41 eV and dE/dP is −10.0 meV per GPa.", "The least direct gap changes by −40 meV when squeezed and by +36 meV when stretched, so its dE/d ln V is 1.91 eV and its dE/dP is −7.9 meV per GPa.", "The integral of the spin density's size, which is 0.33 μB per atom, changes by −0.50% when squeezed and by +0.50% when stretched, so d ln m/d ln V is 0.25.", "A small strain leads to a lower energy, so the structure may be unstable, and these results are for it with its symmetry kept.", "The remaining notes are on the crystal's structure and ground state.", "A U works against bonds between atoms of Mo or W, and favours moments in their place: in our tests with r²SCAN, it removed the pairs of MoO₂'s measured structure, and took the real La₂Mo₂O₇ from 9 to 67 meV per atom above the hull. Here such atoms have moments and lie near enough to bond, so those moments, the structure and any gap may be false, and the crystal may seem more stable than it is."]}, "run_times": {"this_property": ["r²SCAN+U relaxation in a fixed cell, 7 runs (12 atoms, 256 k-points, spin-polarised): from 15 s (1 step) to 39 s (4 steps) on 16 vCPUs (AMD EPYC), summing to 3.2 min.", "r²SCAN+U single point with band energies, 3 runs (12 atoms, 256 k-points, spin-polarised): from 16 s (bands at 76 k-points) to 20 s (bands at 66 k-points) on 16 vCPUs (AMD EPYC), summing to 53 s.", "Together these used 66 vCPU-minutes."]}}